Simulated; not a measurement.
{"formula": "Mg4TiPd5", "space_group": "P4/mmm", "property": "orbital make-up of the electronic states", "method": {"name": "r²SCAN, with Löwdin's projections of the states", "program": "our DFT code", "known_error": "In our tests on 61 crystals, our DFT code and VASP agreed within 0.05 eV on a centre and 1 point on a share nine times in ten, but another choice of orbitals often changes a share by 10 to 60% of itself, and typically moves a centre by 0.1 eV, or by 0.3 for an early metal's d and 0.7 for a metal's p."}, "notes": ["Our DFT code projects the states on free atoms' orbitals, made orthogonal by Löwdin's method, and our own script averages over energy, so counts and shares are approximate.", "A shell's centre is the mean energy of the middle 80% of its filled states, over all its element's atoms, and its marks are the means around their 10% and 90% points. Its count includes its share of the bonds, so a formally empty shell has one too.", "Energies are from the Fermi level, and states are counted down to −12 eV, or −17 for Ti 3d. A shell may have gaps between its marks, so its centre is a mean and needn't be a level. Weight in a distant band can pull a mark far out, and the centre too.", "Densities of states are of both spins, and are converged to about 5%, except beside narrow peaks and in dips. Those at the Fermi level are averaged over about 0.1 eV, so beside a steep edge they take in its tail.", "The remaining notes are on the crystal's structure and ground state.", "r²SCAN can give a metal moments that are too large, or that the real one lacks, and can choose the wrong order."], "caution": "Some of these results are doubtful; see the notes after them.", "values": {"filled_shells": {"Ti 3d": {"electrons_per_atom": 2.8, "centre_eV": -2.02, "lower_mark_eV": -4.7, "upper_mark_eV": -0.2}, "Pd 4d": {"electrons_per_atom": 9.5, "centre_eV": -3.48, "lower_mark_eV": -4.7, "upper_mark_eV": -2.2}}, "states_at_the_fermi_level_per_eV_per_atom": 0.41, "mean_states_per_eV_per_atom_in_ranges_from_the_fermi_level": {"−1.5 to 0 eV": 0.35, "−0.3 to 0 eV": 0.39, "0 to 0.3 eV": 0.53, "0 to 1.5 eV": 0.52}, "shares_at_the_fermi_level_percent": {"Ti 3d": 37, "Pd 4d": 18, "the rest": 44}, "states_at_the_fermi_level_per_eV_per_atom_of_its_element": {"Ti 3d": 1.51, "Pd 4d": 0.15}}, "structure": {"cell": {"a": 3.017, "c": 17.224}, "sites": [["Mg", "2g", 0, 0, 0.2017], ["Mg", "2g", 0, 0, 0.4006], ["Ti", "1a", 0, 0, 0], ["Pd", "1d", 0.5, 0.5, 0.5], ["Pd", "2h", 0.5, 0.5, 0.0985], ["Pd", "2h", 0.5, 0.5, 0.3014]], "relaxed_in": "r²SCAN", "starting_structure": "a calculated one from the Alexandria database"}, "ground_state": {"method": "r²SCAN", "program": "our DFT code", "energy_above_hull_meV_per_atom": 4, "magnetic_order": "antiferromagnetic", "kind_of_order_is_decided_in_this_method": false}, "notes_on_the_results": {"notes": ["Within 1.5 eV of the Fermi level the density of states, per eV and atom and averaged over about 0.1 eV, is highest (0.58) at +0.25 eV. Within 1.5 eV of the Fermi level it is lowest (0.28) at −1.05 eV.", "The rest of the states lies in shells that aren't named, such as most elements' outer s, or in no orbital, as between the atoms. At the Fermi level it is so large that the named shells are a poor description. Most metals' empty p shells aren't projected on, so their neighbours' counts and shares take in part of that weight.", "The remaining notes are on the crystal's structure and ground state.", "The magnetic order is undecided, since the lowest states are too close to rank with confidence."]}, "run_times": {"this_property": ["Our DFT code, r²SCAN single point with density of states (20 atoms, 432 k-points, 1,452-point k-mesh for the density of states, spin-polarised): 94 s on 16 vCPUs (AMD EPYC)."]}}